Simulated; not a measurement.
{"formula": "MoIr2Zn2", "space_group": "Cmmm", "property": "plasma frequency and Fermi velocity", "method": {"name": "r²SCAN", "program": "The DFT code and BoltzTraP2 26.3.1", "known_error": "In our tests on 28 metals, its plasma frequencies missed the measured ones by 13% in the median and were mostly too high, most of all in the magnets Fe and FeSn, at 1.7 and 2.6 times the measured."}, "notes": ["BoltzTraP2 interpolated the bands from 507 irreducible k-points. The sums over the Fermi surface are at 300 K, without spin–orbit coupling. The plasma frequency is Drude's, unscreened. All electrons are taken to have one mean free path λ, which isn't calculated. Correlations that make electrons heavier are left out."], "values": {"plasma_frequency_eV": 5.97, "rms_fermi_velocity_1e5_m_per_s": 6.78, "resistivity_times_mean_free_path_1e-16_ohm_m2": 10.0, "lowest_plasma_frequency_eV": 5.1, "highest_plasma_frequency_eV": 6.41, "resistivity_times_mean_free_path_along_best_axis_1e-16_ohm_m2": 8.66, "resistivity_times_mean_free_path_along_worst_axis_1e-16_ohm_m2": 14.0}, "structure": {"cell": {"a": 2.794, "b": 18.752, "c": 2.825}, "sites": [["Mo", "2a", 0, 0, 0], ["Ir", "4j", 0, 0.4029, 0.5], ["Zn", "4i", 0, 0.1903, 0]], "relaxed_in": "r²SCAN", "starting_structure": "a calculated one from the Alexandria database"}, "ground_state": {"method": "r²SCAN", "program": "dft", "energy_above_hull_meV_per_atom": 73, "magnetic_order": "none"}, "notes_on_the_results": {"notes": ["The plasma frequency is 6.41 eV along c, 6.31 along a and 5.10 along b, with a root mean square of 5.97. On their own k-mesh, these sums have 0.44 states per eV and atom at the Fermi level.", "The resistivity times λ is 8.66 × 10⁻¹⁶ Ω m² along c, 8.88 along a and 14.0 along b, with a harmonic mean of 10.0."]}, "run_times": {"this_property": ["r²SCAN single point with band energies, 3 runs (5 atoms, 630 k-points): from 13 s (bands at 189 k-points) to 21 s (bands at 320 k-points) on 4 vCPUs, summing to 51 s.", "BoltzTraP2, band interpolation and Boltzmann transport, 2 runs (5 atoms, 6 bands): 13 s (189 irreducible k-points) and 13 s (507 irreducible k-points) on 4 vCPUs (Intel Xeon).", "Together these used 5.1 vCPU-minutes."]}}